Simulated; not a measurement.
{"material": "amorphous SiO₂/largely crystalline HfO₂ with an oxide layer of 75% Mg and 25% Pr", "family": "dipole layers between amorphous silica and largely crystalline hafnia", "design": {"dopant": "Mg", "codopant": "Pr", "share": 25}, "added_cations_1e14_per_cm2": {"Mg": 5.44, "Pr": 1.81}, "method": "Learned potentials made this structure. NEP89 quenched the two films, and PET-MAD relaxed them, and then, with every mass set to 25 u, melted the middle of the stack at 5000 K, held it at 3200 K for 4.5 ps, cooled it to 1400 K in 9 ps and then to 100 K, and relaxed it. r²SCAN in our DFT code at 500 eV (PAW, Γ point, dipole correction) then relaxed it for up to 12 steps, towards 0.12 eV/Å. Atoms tagged 0 stayed where the potentials put them, and those tagged 2 moved as one body. The undoped stacks' and crystalline oxides' values were calculated beforehand in our DFT code, with the same PAW files. A threshold shift is the vacuum step of a blank, which is the same stack with a layer of HfO₂, less this stack's. The learned potential is poor for open 4f shells, so it melted La in place of Pr, and only the DFT relaxation tells the two apart. There Pr is trivalent, with its 4f electrons held in the core, so their levels are left out of the gap.", "check_against_measurements": "This method missed its check: for six elements, differences between mean shifts were 0.32 V off, where 0.25 was allowed and predicting no change gives 0.44. That supports a large change's direction, and not its size. The other quantities are unchecked. No measured shift was compared for Pr.", "limits": "There is no silicon channel, gate metal or fixed charge, and the layer was put at the interface by hand. The potentials have no explicit long-range electrostatics. PET-MAD's energies favour large dipoles more than r²SCAN's do, so it probably exaggerates differences between layers. The slab's free faces can set its gap. The melt's height is fixed by an assumed volume for each oxide, which the added thickness mostly repeats.", "note": "This is one small glass. Its step scatters from glass to glass by 0.6 to 1.2 V, depending on the layer, so only the mean of many is a prediction. A state's shares are as our DFT code divides it among the atoms, and another division would give other shares.", "caution": "Some of these results are doubtful; see the notes after them.", "zero_of_the_shifts": "The blank only adds HfO₂ to HfO₂, which should shift nothing, yet its vacuum step lies 0.26 ± 0.05 V from that of the stack with no layer, for an unknown cause. So the zero of these shifts is unsure by about that much, and those from the blank were mostly more negative than the measured ones.", "threshold_shift_of_all_cells_V": {"mean": -0.412, "standard_error": 0.072, "cells": 128, "mean_from_the_stack_with_no_layer": -0.147}, "r2SCAN": {"vacuum_step_hafnia_less_silica_eV": -0.818, "slab_gap_eV": 4.297, "highest_filled_state_shares": {"O": 0.96, "Si": 0.0, "Hf": 0.04, "Mg": 0.0, "Pr": 0.0}, "lowest_empty_state_shares": {"O": 0.4, "Si": 0.0, "Hf": 0.58, "Mg": 0.0, "Pr": 0.01}, "threshold_shift_V": -0.808, "largest_force_left_eV_per_angstrom": 0.551, "dopants": {"Mg": {"effective_coordination_number": 4.64, "oxygen_bond_angstrom": 2.076, "share_of_its_oxygens_on_Si": 0.46, "share_of_its_oxygens_on_Hf": 0.75}, "Pr": {"effective_coordination_number": 5.78, "oxygen_bond_angstrom": 2.434, "share_of_its_oxygens_on_Si": 0.25, "share_of_its_oxygens_on_Hf": 0.75}}, "Si_O_Si_bridges": 38, "oxygens_on_one_Si": 19, "O_O_bonds": 0}, "structure_from_the_learned_potentials": {"cell_angstrom": [10.5, 10.5, 29.0], "elements": "O Si O O O O O O O O O O O Si Si Si O O Si Si O O O O Si Si O Si Si O Si O Si O O O O Si O Si Si O O O Si O O O O O Si O O O O O O O Si O Si O Si O O Si Si Si Si O O O O Hf O O O Hf O O O Hf O O Hf O O Hf Hf O O Hf O O O O Hf O O O O Hf Hf O Hf O Hf Hf O Hf O O O Hf O O Hf O O Hf O O O Hf Hf O Hf O O O O Hf Hf O O Hf O O O O O Hf O O Mg O O O Pr O O O Mg Pr Mg Mg Mg O Mg O O", "tags": "10011000111011110011001000001110011011000111110101101001111000011100110012112122211122112221111112212122222121121222112122112111221221122111222111111111111111111", "positions_angstrom": [[9.194, 0.537, 11.699], [8.002, 7.991, 6.379], [7.133, 3.147, 7.749], [7.902, 6.596, 9.848], [0.807, 5.494, 10.678], [8.863, 3.274, 5.842], [6.727, 7.056, 5.992], [1.797, 2.548, 8.828], [0.613, 9.152, 11.721], [8.93, 4.028, 15.693], [6.94, 9.105, 13.005], [3.029, 1.208, 6.914], [1.583, 7.74, 14.813], [5.975, 10.251, 12.522], [9.954, 5.07, 14.921], [2.841, 7.105, 14.047], [7.755, 9.486, 5.717], [6.931, 1.698, 5.493], [4.936, 4.846, 11.774], [2.2, 8.858, 11.92], [6.109, 5.636, 8.125], [7.339, 0.576, 7.853], [0.264, 2.702, 10.917], [2.779, 5.827, 8.73], [5.842, 5.8, 6.538], [6.678, 1.872, 8.62], [9.803, 2.257, 8.297], [6.895, 0.259, 6.294], [4.512, 9.057, 9.929], [3.396, 4.894, 11.14], [8.671, 2.451, 15.905], [10.271, 7.116, 8.51], [10.006, 3.238, 6.979], [2.451, 7.345, 12.49], [0.633, 5.374, 16.025], [5.298, 10.439, 6.296], [5.923, 5.112, 10.531], [8.065, 1.77, 11.563], [10.113, 4.796, 7.425], [2.876, 5.554, 7.13], [8.895, 7.682, 9.168], [7.38, 1.968, 10.092], [8.694, 2.994, 12.394], [5.293, 9.989, 11.037], [10.099, 10.001, 10.795], [0.329, 4.154, 13.813], [8.03, 8.326, 7.963], [5.137, 3.382, 12.374], [1.516, 6.285, 6.545], [5.6, 8.255, 18.0], [1.306, 8.617, 16.139], [4.183, 9.732, 8.462], [6.823, 1.209, 12.47], [0.881, 2.665, 6.33], [4.234, 6.1, 6.407], [9.131, 8.879, 10.196], [5.163, 6.033, 12.809], [3.016, 8.797, 10.518], [2.266, 5.426, 10.197], [3.01, 3.944, 6.937], [10.464, 6.344, 7.086], [6.355, 4.455, 5.722], [4.367, 0.51, 7.5], [9.246, 6.278, 14.19], [0.401, 0.373, 9.699], [6.309, 6.33, 9.567], [2.219, 2.569, 7.249], [7.271, 3.165, 6.137], [0.409, 2.004, 9.504], [5.37, 7.67, 9.726], [9.401, 7.14, 6.08], [5.075, 1.674, 8.402], [7.177, 0.072, 18.994], [9.087, 10.061, 23.079], [1.797, 1.429, 18.027], [8.706, 2.075, 17.52], [5.587, 8.598, 21.686], [8.99, 1.156, 19.371], [2.087, 0.82, 21.499], [2.088, 3.346, 21.688], [7.338, 0.854, 23.455], [5.349, 5.889, 14.812], [6.188, 4.192, 14.861], [3.84, 4.612, 19.072], [7.336, 7.479, 21.976], [3.836, 6.105, 23.447], [4.169, 10.385, 16.292], [3.072, 0.569, 14.547], [2.088, 10.063, 23.081], [3.838, 8.913, 23.507], [9.085, 0.815, 21.496], [5.839, 9.289, 19.669], [5.411, 2.003, 17.824], [0.697, 4.885, 18.892], [0.5, 7.694, 19.688], [0.086, 2.429, 19.81], [5.75, 2.477, 14.046], [3.838, 0.855, 23.451], [2.088, 8.596, 21.689], [3.95, 2.498, 14.955], [5.588, 6.072, 21.494], [1.996, 3.356, 18.945], [3.837, 2.23, 21.98], [9.087, 3.341, 21.691], [5.587, 4.814, 23.076], [7.334, 3.665, 23.506], [3.836, 7.481, 21.978], [3.684, 0.9, 18.006], [7.336, 8.913, 23.503], [2.197, 3.793, 15.093], [3.954, 7.497, 19.893], [0.338, 3.662, 23.506], [7.398, 2.597, 19.912], [5.588, 10.064, 23.079], [9.089, 8.592, 21.688], [0.334, 6.103, 23.456], [5.418, 8.636, 16.083], [6.463, 4.962, 18.829], [9.091, 6.064, 21.495], [0.502, 6.58, 17.847], [2.082, 6.069, 21.497], [3.838, 3.664, 23.506], [2.086, 8.054, 17.466], [4.925, 6.264, 18.605], [0.337, 7.476, 21.981], [7.308, 7.908, 19.952], [5.484, 3.275, 19.344], [1.559, 10.177, 15.792], [0.338, 8.912, 23.507], [7.337, 6.106, 23.447], [9.839, 1.52, 15.286], [2.087, 4.813, 23.079], [7.336, 2.228, 21.981], [4.598, 6.296, 16.683], [1.711, 2.003, 14.16], [0.338, 2.227, 21.98], [5.587, 3.347, 21.685], [3.885, 9.984, 19.286], [7.234, 1.902, 15.412], [4.975, 0.39, 13.679], [5.59, 0.821, 21.499], [9.087, 4.812, 23.08], [0.335, 0.852, 23.451], [9.896, 10.192, 18.522], [10.181, 4.33, 11.79], [3.094, 5.511, 14.403], [4.158, 7.898, 14.552], [6.699, 7.241, 15.27], [8.818, 4.68, 19.436], [3.705, 2.248, 19.792], [7.038, 9.711, 16.042], [10.262, 8.285, 16.48], [10.383, 2.131, 13.431], [8.511, 8.433, 14.581], [2.325, 8.591, 19.483], [0.272, 0.681, 16.941], [9.118, 8.389, 19.149], [2.38, 3.61, 17.0], [6.871, 0.84, 17.09], [9.104, 6.547, 18.186], [2.654, 9.977, 12.96]]}, "structure_after_r2SCAN": {"cell_angstrom": [10.5, 10.5, 29.0], "elements": "O Si O O O O O O O O O O O Si Si Si O O Si Si O O O O Si Si O Si Si O Si O Si O O O O Si O Si Si O O O Si O O O O O Si O O O O O O O Si O Si O Si O O Si Si Si Si O O O O Hf O O O Hf O O O Hf O O Hf O O Hf Hf O O Hf O O O O Hf O O O O Hf Hf O Hf O Hf Hf O Hf O O O Hf O O Hf O O Hf O O O Hf Hf O Hf O O O O Hf Hf O O Hf O O O O O Hf O O Mg O O O Pr O O O Mg Pr Mg Mg Mg O Mg O O", "tags": "10011000111011110011001000001110011011000111110101101001111000011100110012112122211122112221111112212122222121121222112122112111221221122111222111111111111111111", "positions_angstrom": [[9.216, 0.477, 11.704], [8.002, 7.991, 6.379], [7.133, 3.147, 7.749], [7.916, 6.583, 9.853], [0.725, 5.343, 10.615], [8.863, 3.274, 5.842], [6.727, 7.056, 5.992], [1.797, 2.548, 8.828], [0.585, 9.009, 11.561], [8.651, 3.61, 15.555], [6.772, 8.803, 12.879], [3.029, 1.208, 6.914], [1.198, 7.445, 14.555], [5.891, 10.027, 12.434], [9.628, 4.681, 14.775], [2.503, 6.762, 13.888], [7.755, 9.486, 5.717], [6.931, 1.698, 5.493], [4.84, 4.648, 11.642], [2.133, 8.589, 11.756], [6.109, 5.636, 8.125], [7.339, 0.576, 7.853], [0.162, 2.656, 10.921], [2.779, 5.827, 8.73], [5.842, 5.8, 6.538], [6.678, 1.872, 8.62], [9.803, 2.257, 8.297], [6.895, 0.259, 6.294], [4.466, 8.951, 9.858], [3.332, 4.622, 10.962], [8.305, 2.042, 15.77], [10.271, 7.116, 8.51], [10.006, 3.238, 6.979], [2.281, 7.058, 12.296], [0.076, 5.32, 15.919], [5.298, 10.439, 6.296], [5.92, 5.097, 10.536], [7.993, 1.637, 11.545], [10.113, 4.796, 7.425], [2.876, 5.554, 7.13], [8.895, 7.682, 9.168], [7.368, 1.92, 10.08], [8.532, 2.844, 12.43], [5.188, 9.89, 10.966], [10.099, 9.973, 10.74], [0.176, 3.766, 13.837], [8.03, 8.326, 7.963], [5.121, 3.135, 12.072], [1.516, 6.285, 6.545], [4.878, 7.796, 17.671], [0.973, 8.304, 15.902], [4.183, 9.732, 8.462], [6.775, 0.942, 12.376], [0.881, 2.665, 6.33], [4.234, 6.1, 6.407], [9.053, 8.925, 10.149], [4.869, 5.741, 12.789], [2.973, 8.568, 10.378], [2.191, 5.301, 10.141], [3.01, 3.944, 6.937], [10.464, 6.344, 7.086], [6.355, 4.455, 5.722], [4.367, 0.51, 7.5], [8.936, 5.705, 13.746], [0.41, 0.366, 9.673], [6.324, 6.299, 9.57], [2.219, 2.569, 7.249], [7.271, 3.165, 6.137], [0.396, 2.006, 9.506], [5.379, 7.622, 9.666], [9.401, 7.14, 6.08], [5.075, 1.674, 8.402], [6.389, -0.32, 18.728], [8.333, 9.65, 22.834], [1.051, 0.949, 17.912], [8.086, 1.756, 17.375], [4.832, 8.187, 21.441], [8.24, 0.71, 19.131], [1.333, 0.41, 21.254], [1.333, 2.935, 21.443], [6.583, 0.444, 23.21], [4.948, 5.481, 14.8], [6.023, 3.922, 14.66], [3.113, 4.232, 18.977], [6.582, 7.068, 21.731], [3.081, 5.694, 23.202], [4.094, 10.232, 16.119], [2.929, 0.265, 14.383], [1.333, 9.652, 22.836], [3.084, 8.502, 23.262], [8.331, 0.404, 21.251], [5.081, 8.844, 19.386], [4.709, 1.746, 17.592], [0.006, 4.445, 18.683], [-0.199, 7.327, 19.528], [-0.662, 2.044, 19.602], [5.561, 2.258, 13.8], [3.083, 0.444, 23.206], [1.333, 8.185, 21.444], [3.729, 2.271, 14.664], [4.833, 5.661, 21.249], [1.242, 2.846, 18.78], [3.082, 1.819, 21.735], [8.332, 2.93, 21.446], [4.833, 4.404, 22.831], [6.58, 3.254, 23.261], [3.081, 7.07, 21.733], [2.986, 0.565, 17.726], [6.582, 8.502, 23.258], [1.986, 3.363, 14.923], [3.252, 7.164, 19.649], [-0.416, 3.251, 23.261], [6.672, 2.197, 19.679], [4.834, 9.653, 22.834], [8.334, 8.181, 21.443], [-0.42, 5.692, 23.211], [5.151, 8.428, 15.855], [5.796, 4.58, 18.679], [8.336, 5.654, 21.25], [-0.088, 6.167, 17.768], [1.327, 5.658, 21.252], [3.083, 3.254, 23.26], [1.451, 7.6, 17.299], [4.219, 5.811, 18.409], [-0.418, 7.065, 21.736], [6.548, 7.485, 19.696], [4.77, 2.907, 19.148], [1.6, 9.834, 15.785], [-0.417, 8.501, 23.262], [6.582, 5.695, 23.202], [9.493, 1.111, 15.197], [1.332, 4.402, 22.834], [6.582, 1.817, 21.736], [3.953, 5.398, 16.548], [1.473, 1.568, 14.01], [-0.417, 1.816, 21.735], [4.832, 2.936, 21.44], [3.182, 9.617, 18.949], [6.881, 1.541, 15.194], [4.875, 0.136, 13.57], [4.835, 0.41, 21.254], [8.333, 4.402, 22.834], [-0.42, 0.442, 23.206], [9.157, 9.717, 18.403], [10.025, 4.258, 11.855], [2.673, 5.168, 14.177], [3.778, 7.511, 14.559], [6.298, 6.814, 15.281], [8.128, 4.221, 19.183], [2.983, 1.815, 19.53], [6.823, 9.357, 15.91], [9.866, 8.527, 16.027], [10.142, 1.791, 13.363], [8.154, 7.856, 14.469], [1.622, 8.289, 19.294], [-0.313, -0.046, 16.738], [8.379, 7.944, 18.984], [1.797, 3.066, 16.815], [6.154, 0.559, 16.809], [8.496, 6.226, 17.887], [2.647, 9.609, 12.852]]}, "notes_on_the_results": {"known_limit": "Where our DFT code holds a lanthanide's 4f shell in the core, it uses pslibrary's PAW files with an added f projector. That projector was set by agreement with VASP, so a repeat in VASP isn't wholly independent. "}, "run_times": ["melt and quench of 2 cells with the learned potential PET-MAD, 64 runs (161 atoms): 2,188 to 4,863 s each on 4 vCPUs (AMD EPYC, Intel Xeon).", "r²SCAN relaxation in our DFT code, 128 runs (161 atoms): 121 to 919 s each on 16 vCPUs (AMD EPYC, Intel Xeon).", "HSE06 single point in our DFT code, 4 runs (161 atoms): 596 to 662 s each on 16 vCPUs (AMD EPYC)."]}